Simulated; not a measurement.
{"formula": "Mg4Au3Zn", "space_group": "P4/mmm", "property": "orbital make-up of the electronic states", "method": {"name": "r²SCAN, with Löwdin's projections of the states", "program": "our DFT code", "known_error": "In our tests on 61 crystals, our DFT code and VASP agreed within 0.05 eV on a centre and 1 point on a share nine times in ten, but another choice of orbitals often changes a share by 10 to 60% of itself, and typically moves a centre by 0.1 eV, or by 0.3 for an early metal's d and 0.7 for a metal's p."}, "notes": ["Our DFT code projects the states on free atoms' orbitals, made orthogonal by Löwdin's method, and our own script averages over energy, so counts and shares are approximate.", "A shell's centre is the mean energy of the middle 80% of its filled states, over all its element's atoms, and its marks are the means around their 10% and 90% points. Its count includes its share of the bonds, so a formally empty shell has one too.", "In our tests against measurement (in arXiv:1505.05245 and arXiv:2007.11150), r²SCAN put the d states of Zn and Cd 1.6 to 3.2 eV too high.", "Energies are from the Fermi level, and states are counted down to −12 eV, or −17 for Zn 3d. A shell may have gaps between its marks, so its centre is a mean and needn't be a level. Weight in a distant band can pull a mark far out, and the centre too.", "Densities of states are of both spins, and are converged to about 5%, except beside narrow peaks and in dips. Those at the Fermi level are averaged over about 0.1 eV, so beside a steep edge they take in its tail.", "These states are calculated without spin–orbit coupling, which would split Au 5d."], "caution": "Some of these results are doubtful; see the notes after them.", "structure": {"cell": {"a": 3.29, "c": 12.876}, "sites": [["Mg", "2g", 0, 0, 0.1254], ["Mg", "2g", 0, 0, 0.373], ["Au", "1c", 0.5, 0.5, 0], ["Au", "2h", 0.5, 0.5, 0.2529], ["Zn", "1d", 0.5, 0.5, 0.5]], "relaxed_in": "r²SCAN", "starting_structure": "a calculated one from the Alexandria database"}, "values": {"filled_shells": {"Au 5d": {"electrons_per_atom": 9.8, "centre_eV": -5.13, "lower_mark_eV": -6.1, "upper_mark_eV": -4.0}, "Zn 3d": {"electrons_per_atom": 10.0, "centre_eV": -7.73, "lower_mark_eV": -7.9, "upper_mark_eV": -7.5}}, "states_at_the_fermi_level_per_eV_per_atom": 0.29, "mean_states_per_eV_per_atom_in_ranges_from_the_fermi_level": {"−1.5 to 0 eV": 0.27, "−0.3 to 0 eV": 0.27, "0 to 0.3 eV": 0.28, "0 to 1.5 eV": 0.27}, "shares_at_the_fermi_level_percent": {"Au 5d": 6, "the rest": 94}, "states_at_the_fermi_level_per_eV_per_atom_of_its_element": {"Au 5d": 0.045, "Zn 3d": 0.004}}, "ground_state": {"method": "r²SCAN", "program": "our DFT code", "energy_above_hull_meV_per_atom": 29, "magnetic_order": "none"}, "notes_on_the_results": {"notes": ["Within 1.5 eV of the Fermi level the density of states, per eV and atom and averaged over about 0.1 eV, is highest (0.30) at the lower end of that range. Within 1.5 eV of the Fermi level it is lowest (0.23) at +1.25 eV.", "The rest of the states lies in shells that aren't named, such as most elements' outer s, or in no orbital, as between the atoms. At the Fermi level it is so large that the named shells are a poor description. Most metals' empty p shells aren't projected on, so their neighbours' counts and shares take in part of that weight."]}, "run_times": {"this_property": ["Our DFT code, r²SCAN single point with density of states (8 atoms, 363 k-points, 2,000-point k-mesh for the density of states): 9 s on 16 vCPUs (AMD EPYC)."]}}